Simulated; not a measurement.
{"material": "Lu on Ga₂AsP(001)", "family": "semiconductors under one contact", "design": {"semiconductor": "Ga2AsP", "face": "(001)", "contact": "Lu"}, "name": "Lu on Ga₂AsP(001)", "semiconductor": "Ga2AsP", "semiconductor_face": "(001)", "contact": "Lu", "contact_structure": "hcp", "contact_space_group": "P6_3/mmc", "spin": "none, so any magnetic order is left out", "terminating_element": null, "segregated_element": null, "method": "Periodic cells of alternating semiconductor and contact, each with two interfaces and its own orientation of the contact, which takes the strain. The learned potential PET-MAD chose each cell's endings and arrangement. Our DFT code then relaxed all but the semiconductor's middle in r²SCAN (PAW, 480 eV). A barrier joins r²SCAN's Fermi level to the bulk's HSE06 band edges through the electrostatic potential in that middle, with spin–orbit coupling in the valence edge. It and the interface energy are means of the cell's two interfaces. The interface energy is against the bulk semiconductor and the strained contact, whose strain energy is the learned potential's, at the chemical potentials given, and against the pure element for any added atoms. A relaxation has settled once its forces are under 0.12 eV/Å and the next step promises under 0.03 eV, or once they are under 0.35 eV/Å and two steps have gained under 0.03 eV.", "check_against_measurements": {"summary": "The calculated electron barriers were compared with 84 published values, for cleanly laid metals and a few silicides on 16 semiconductors, and their difference between two semiconductors under one contact was 0.42 eV off (root mean square), or 0.38 eV without two partly finished cases. Diamond, SiC, GaN and ZnO were then set aside, as their barriers had been 0.6 to 1.2 eV off in separate checks of changing the contact, and on the other eleven it was 0.30 eV off, against 0.58 eV for predicting none, with barriers that were 0.16 eV too low on average, and nearly 0.4 eV on ZnS, ZnTe and CdTe. The difference between two contacts on one III–V crystal was worse than predicting none, and so was that between two nitrides or other such compounds on Si or Ge. On Ge, counting a later comparison, six of the seven contacts that were calculated under 0.35 eV measure 0.49 to 0.60. The ordered alloys, InAs, GaSb, AlSb, AlP, BP, BAs, BeTe, CdSe, the polar faces of CdS, compound contacts on any of these but Si and Ge, hole barriers, interface energies and the effect of changing the face are unchecked.", "properties": {"electron barrier": {"bar": "missed, with an error in a change of 0.42 eV, against a bar of 0.40 and 1.50 for predicting no change, once two partly finished cases are counted", "least_change_taken_as_resolved": "0.45 eV"}}, "failed": {"a barrier's change between two contacts on one III–V crystal": "an error in a change of 0.22 eV, against a bar of 0.40 and 0.17 for predicting no change", "a barrier's change between two nitrides or other such compounds on Si or Ge": "an error in a change of 0.36 eV, against a bar of 0.40 and 0.26 for predicting no change"}}, "notes": ["arsenic's chemical potential is against its layers as r²SCAN relaxed them, which lie much further apart than in grey arsenic", "the 4f electrons of Lu are held in the core, as for a trivalent atom", "every interface is clean and at 0 K; the search lets the outer 3 to 4 Å of each crystal mix, which for a reactive metal can take up most or all of the contact, as that may be only 11 Å thick", "the search is short and can miss the lowest arrangement, and the barriers have no image lowering or band bending", "the k-mesh is shifted to leave out the zone's centre, so states at a band's very edge aren't sampled; a negative barrier means that the Fermi level lies in the band, and its size is rough", "VASP supplied the band edges' small steps from the k-mesh to the true extrema, and the spin–orbit shift", "Ga₂AsP is an ordered crystal, which stands for the alloy with equal parts"], "caution": "Some of these results are doubtful; see the notes after them.", "electron_barrier_eV": 0.48, "hole_barrier_eV": 1.32, "hse06_band_gap_eV": 1.81, "interface_energy_J_per_m2": -3.75, "values_are": "means over the cells", "cells_without_a_result": 0, "barrier_standard_error_eV": 0.13, "barrier_standard_error_is": "from these cells' scatter", "chemical_potentials_against_the_elements_eV": {"Ga": -0.32, "As": -0.64, "P": -0.64, "Lu": 0.0}, "cells": [{"contact_face": "(10-10)", "contact_strains_percent": [5.3, 1.6], "area_angstrom2": 61.8, "formula": "As21Ga36Lu31P21", "electron_barrier_eV": 0.35, "hole_barrier_eV": 1.46, "interface_energy_J_per_m2": -3.94, "depth_of_the_deepest_atom_whose_bonding_differs_from_the_bulks_angstrom": 4.0, "k_mesh": [6, 2, 1], "largest_force_eV_per_angstrom": 0.075, "relaxation_settled": true, "thickest_mixed_layer_angstrom": 6.1, "contact_atoms": 31, "contact_atoms_over_3.6_angstrom_from_the_semiconductors": 0, "structure_from_the_learned_potential": {"lattice_angstrom": [[3.93, 3.931, 0.0], [-7.861, 7.861, 0.0], [-0.023, -2.224, 39.584]], "species": ["Ga", "P", "P", "Lu", "P", "Lu", "Lu", "Lu", "Ga", "Lu", "Lu", "P", "Lu", "Lu", "P", "Ga", "Ga", "Lu", "Lu", "As", "As", "As", "As", "Ga", "Ga", "Ga", "Ga", "P", "P", "P", "P", "Ga", "Ga", "Ga", "Ga", "As", "As", "As", "As", "Ga", "Ga", "Ga", "Ga", "P", "P", "P", "P", "Ga", "Ga", "Ga", "Ga", "As", "As", "As", "As", "Ga", "Ga", "Ga", "Ga", "P", "P", "P", "P", "Ga", "Ga", "Ga", "Ga", "As", "As", "As", "As", "Ga", "Ga", "Ga", "Ga", "P", "P", "P", "P", "Lu", "Lu", "Lu", "Lu", "Ga", "Lu", "As", "Ga", "As", "Ga", "Lu", "Ga", "Lu", "Lu", "As", "Lu", "As", "As", "Lu", "Lu", "Lu", "Lu", "Lu", "Lu", "Lu", "Lu", "Lu", "Lu", "Lu", "Lu"], "cartesian_positions_angstrom": [[0.243, 1.963, -16.945], [0.032, 5.906, -16.9], [-3.818, 5.923, -16.596], [-1.889, 3.905, -16.38], [-3.805, 9.79, -16.429], [-1.806, 7.925, -16.207], [-5.778, 7.771, -16.155], [2.179, 3.982, -16.157], [-1.879, 3.913, -13.702], [-3.775, 5.857, -13.67], [-3.812, 9.781, -13.69], [-1.848, 7.846, -13.602], [0.128, 2.058, -13.686], [0.116, 5.855, -13.613], [2.127, 3.931, -13.432], [-5.81, 7.839, -13.318], [-7.741, 7.862, -11.667], [-1.895, 7.884, -11.029], [-1.977, 3.935, -11.021], [-3.91, 5.976, -10.55], [0.005, 5.853, -10.523], [-3.981, 9.689, -10.51], [0.002, 2.068, -10.465], [1.952, 1.954, -9.009], [-5.925, 6.092, -9.006], [1.972, 5.733, -8.962], [-1.961, 5.89, -8.829], [-1.955, 7.939, -7.661], [-1.969, 3.864, -7.63], [-5.897, 7.914, -7.595], [1.966, 3.866, -7.602], [-3.934, 3.934, -6.269], [-3.922, 7.868, -6.268], [-0.003, 0.0, -6.253], [0.003, 3.925, -6.262], [-3.93, 5.896, -4.842], [-3.93, 9.827, -4.842], [0.0, 1.965, -4.842], [0.0, 5.896, -4.842], [-1.965, 9.827, -3.402], [-5.896, 9.827, -3.402], [1.965, 5.896, -3.402], [-1.965, 5.896, -3.402], [-1.965, 7.862, -2.06], [-5.896, 7.862, -2.06], [1.965, 3.931, -2.06], [-1.965, 3.931, -2.06], [-3.93, 3.931, -0.719], [-3.93, 7.862, -0.719], [0.0, 0.0, -0.719], [0.0, 3.931, -0.719], [-3.93, 5.896, 0.719], [-3.93, 9.827, 0.719], [0.0, 1.965, 0.719], [0.0, 5.896, 0.719], [-1.965, 9.827, 2.159], [-5.896, 9.827, 2.159], [1.965, 5.896, 2.159], [-1.965, 5.896, 2.159], [-1.965, 7.862, 3.501], [-5.896, 7.862, 3.501], [1.965, 3.931, 3.501], [-1.965, 3.931, 3.501], [-3.93, 3.931, 4.842], [-3.93, 7.862, 4.842], [0.0, 0.0, 4.842], [0.0, 3.931, 4.842], [-4.031, 5.884, 6.311], [-3.928, 9.84, 6.263], [0.098, 1.961, 6.353], [0.0, 5.894, 6.27], [-2.001, 5.923, 7.6], [1.973, 5.874, 7.641], [-2.112, 9.82, 7.803], [-5.702, 9.755, 7.84], [-5.868, 7.822, 9.288], [1.986, 4.049, 9.31], [-1.976, 3.88, 9.136], [-2.084, 7.768, 9.244], [-3.966, 5.588, 9.779], [0.092, 2.036, 9.83], [-0.121, 5.822, 10.048], [-4.118, 8.375, 11.464], [-1.25, 3.708, 11.974], [2.004, 4.169, 12.129], [-4.907, 5.546, 12.347], [-2.358, 6.054, 12.336], [0.916, 1.528, 12.402], [-3.08, 10.854, 12.876], [0.226, 6.986, 13.429], [-2.49, 7.979, 14.239], [-5.092, 9.514, 14.597], [-0.548, 2.326, 14.84], [1.141, 4.563, 14.778], [-4.427, 6.146, 15.054], [-7.039, 7.426, 15.425], [-2.514, 4.214, 15.876], [2.35, 3.726, 17.257], [-0.422, 6.148, 16.848], [-2.89, 8.886, 17.226], [-1.066, 2.981, 18.027], [-3.597, 5.573, 18.161], [-6.077, 8.37, 17.813], [0.865, 4.938, 20.028], [-1.579, 7.531, 20.208], [-4.103, 10.271, 20.057], [-2.246, 4.096, 20.746], [-4.936, 7.144, 20.729], [0.336, 1.728, 20.623]]}, "structure_relaxed_in_r2scan": {"lattice_angstrom": [[3.93, 3.931, 0.0], [-7.861, 7.861, 0.0], [-0.241, -2.369, 39.698]], "species": ["Ga", "P", "P", "Lu", "P", "Lu", "Lu", "Lu", "Ga", "Lu", "Lu", "P", "Lu", "Lu", "P", "Ga", "Ga", "Lu", "Lu", "As", "As", "As", "As", "Ga", "Ga", "Ga", "Ga", "P", "P", "P", "P", "Ga", "Ga", "Ga", "Ga", "As", "As", "As", "As", "Ga", "Ga", "Ga", "Ga", "P", "P", "P", "P", "Ga", "Ga", "Ga", "Ga", "As", "As", "As", "As", "Ga", "Ga", "Ga", "Ga", "P", "P", "P", "P", "Ga", "Ga", "Ga", "Ga", "As", "As", "As", "As", "Ga", "Ga", "Ga", "Ga", "P", "P", "P", "P", "Lu", "Lu", "Lu", "Lu", "Ga", "Lu", "As", "Ga", "As", "Ga", "Lu", "Ga", "Lu", "Lu", "As", "Lu", "As", "As", "Lu", "Lu", "Lu", "Lu", "Lu", "Lu", "Lu", "Lu", "Lu", "Lu", "Lu", "Lu"], "cartesian_positions_angstrom": [[0.244, 1.971, -16.992], [0.013, 5.872, -16.839], [-3.846, 5.938, -16.62], [-1.964, 3.899, -16.462], [-3.902, 9.75, -16.279], [-1.887, 7.952, -16.236], [-5.842, 7.732, -16.148], [2.187, 4.019, -16.112], [-1.862, 3.902, -13.719], [-3.82, 5.845, -13.707], [-3.846, 9.762, -13.609], [-1.866, 7.814, -13.655], [0.168, 2.05, -13.649], [0.109, 5.871, -13.654], [2.136, 3.978, -13.435], [-5.787, 7.795, -13.254], [-7.744, 7.863, -11.633], [-1.89, 7.893, -11.064], [-1.99, 3.941, -11.056], [-3.918, 6.011, -10.612], [0.004, 5.845, -10.529], [-3.97, 9.688, -10.481], [-0.009, 2.078, -10.44], [1.953, 1.95, -9.001], [-5.903, 6.102, -9.009], [1.953, 5.736, -8.962], [-1.974, 5.885, -8.852], [-1.954, 7.936, -7.669], [-1.964, 3.864, -7.634], [-5.892, 7.919, -7.573], [1.966, 3.866, -7.592], [-3.933, 3.931, -6.294], [-3.907, 7.872, -6.285], [-0.003, -0.002, -6.264], [-0.005, 3.921, -6.278], [-3.93, 5.896, -4.842], [-3.93, 9.827, -4.842], [0.0, 1.965, -4.842], [0.0, 5.896, -4.842], [-1.965, 9.827, -3.402], [-5.896, 9.827, -3.402], [1.965, 5.896, -3.402], [-1.965, 5.896, -3.402], [-1.965, 7.862, -2.06], [-5.896, 7.862, -2.06], [1.965, 3.931, -2.06], [-1.965, 3.931, -2.06], [-3.93, 3.931, -0.719], [-3.93, 7.862, -0.719], [0.0, 0.0, -0.719], [0.0, 3.931, -0.719], [-3.93, 5.896, 0.719], [-3.93, 9.827, 0.719], [0.0, 1.965, 0.719], [0.0, 5.896, 0.719], [-1.965, 9.827, 2.159], [-5.896, 9.827, 2.159], [1.965, 5.896, 2.159], [-1.965, 5.896, 2.159], [-1.965, 7.862, 3.501], [-5.896, 7.862, 3.501], [1.965, 3.931, 3.501], [-1.965, 3.931, 3.501], [-3.93, 3.931, 4.842], [-3.93, 7.862, 4.842], [0.0, 0.0, 4.842], [0.0, 3.931, 4.842], [-4.023, 5.895, 6.29], [-3.944, 9.838, 6.263], [0.08, 1.957, 6.316], [0.001, 5.898, 6.245], [-1.987, 5.907, 7.589], [1.963, 5.895, 7.638], [-2.112, 9.844, 7.797], [-5.74, 9.791, 7.854], [-5.861, 7.811, 9.297], [1.981, 4.179, 9.384], [-1.978, 3.925, 9.073], [-2.079, 7.765, 9.218], [-3.97, 5.612, 9.822], [0.102, 2.114, 9.844], [-0.136, 5.876, 10.132], [-4.047, 8.404, 11.447], [-1.226, 3.711, 12.012], [2.014, 4.25, 12.126], [-4.941, 5.492, 12.351], [-2.384, 6.062, 12.359], [0.966, 1.526, 12.399], [-3.056, 10.853, 12.911], [0.258, 7.065, 13.478], [-2.505, 7.96, 14.186], [-5.119, 9.431, 14.571], [-0.526, 2.444, 14.79], [1.18, 4.654, 14.786], [-4.416, 6.112, 15.094], [-7.037, 7.294, 15.435], [-2.472, 4.243, 15.941], [2.418, 3.661, 17.188], [-0.319, 6.152, 16.931], [-2.908, 8.868, 17.216], [-0.977, 2.939, 18.041], [-3.536, 5.551, 18.281], [-6.04, 8.285, 17.845], [0.919, 4.856, 19.921], [-1.526, 7.475, 20.295], [-4.139, 10.231, 20.069], [-2.213, 3.992, 20.842], [-4.908, 7.08, 20.9], [0.292, 1.664, 20.698]]}}, {"contact_face": "(10-10)", "contact_strains_percent": [-0.1, -3.6], "area_angstrom2": 92.7, "formula": "As31Ga54Lu48P31", "electron_barrier_eV": 0.62, "hole_barrier_eV": 1.19, "interface_energy_J_per_m2": -3.57, "rough_electron_barriers_at_the_semiconductors_upper_and_lower_faces_from_the_field_in_its_middle_eV": [0.67, 0.56], "k_mesh": [4, 4, 1], "largest_force_eV_per_angstrom": 0.219, "relaxation_settled": false, "thickest_mixed_layer_angstrom": 6.3, "contact_atoms": 48, "contact_atoms_over_3.6_angstrom_from_the_semiconductors": 1, "structure_from_the_learned_potential": {"lattice_angstrom": [[3.93, 7.861, 0.0], [-7.861, 7.861, 0.0], [-2.363, 6.544, 39.37]], "species": ["P", "P", "Lu", "P", "Ga", "Lu", "Ga", "Ga", "Lu", "Lu", "P", "Lu", "Lu", "Ga", "Lu", "Lu", "P", "P", "Ga", "Ga", "Lu", "Lu", "Lu", "Lu", "Lu", "As", "Lu", "As", "As", "As", "As", "As", "Ga", "Ga", "Ga", "Ga", "Ga", "Ga", "P", "P", "P", "P", "P", "P", "Ga", "Ga", "Ga", "Ga", "Ga", "Ga", "As", "As", "As", "As", "As", "As", "Ga", "Ga", "Ga", "Ga", "Ga", "Ga", "P", "P", "P", "P", "P", "P", "Ga", "Ga", "Ga", "Ga", "Ga", "Ga", "As", "As", "As", "As", "As", "As", "Ga", "Ga", "Ga", "Ga", "Ga", "Ga", "P", "P", "P", "P", "P", "P", "Ga", "Ga", "Ga", "Ga", "Ga", "Ga", "As", "As", "As", "As", "As", "As", "Ga", "Ga", "Ga", "Ga", "Ga", "Ga", "P", "P", "P", "P", "P", "P", "Lu", "Ga", "Ga", "Lu", "Lu", "Ga", "Ga", "Lu", "Ga", "Lu", "As", "Ga", "Lu", "As", "Lu", "Lu", "Lu", "Lu", "As", "P", "Lu", "As", "Lu", "As", "Lu", "As", "Lu", "As", "Lu", "Lu", "Lu", "Lu", "Lu", "Lu", "Lu", "Lu", "Lu", "Lu", "Lu", "Lu", "Lu", "Lu", "Lu", "Lu", "Lu", "Lu", "Lu", "Lu"], "cartesian_positions_angstrom": [[-2.397, 9.379, -16.756], [-7.372, 8.12, -16.317], [-4.621, 7.816, -16.163], [-2.566, 5.511, -16.114], [0.875, 7.423, -16.164], [0.083, 10.632, -16.026], [-1.097, 2.071, -16.019], [-1.994, 12.976, -15.836], [-0.092, 4.7, -15.418], [-4.705, 14.049, -15.0], [-5.512, 11.379, -15.092], [-1.49, 7.783, -14.722], [-3.046, 10.74, -14.233], [1.76, 9.024, -13.9], [-6.915, 9.35, -13.992], [-3.94, 5.403, -13.743], [-4.001, 8.15, -13.578], [-2.757, 13.386, -13.246], [0.562, 6.464, -13.26], [-0.39, 10.284, -13.189], [2.249, 4.274, -12.133], [-1.811, 7.842, -11.565], [-1.657, 3.608, -11.66], [-5.567, 7.545, -11.368], [2.131, 7.973, -11.274], [0.688, 1.975, -11.257], [-1.851, 11.877, -11.087], [-3.766, 9.837, -10.614], [-3.451, 5.681, -10.868], [0.011, 9.776, -10.561], [0.124, 5.795, -10.519], [-4.033, 13.788, -10.419], [-5.759, 9.897, -9.116], [-1.751, 2.047, -9.056], [-1.95, 9.779, -8.89], [-1.813, 5.803, -8.941], [1.958, 5.884, -8.819], [-1.929, 13.786, -8.928], [-5.905, 7.934, -7.689], [1.938, 7.929, -7.636], [-1.957, 11.792, -7.614], [-1.967, 7.806, -7.639], [-5.916, 11.736, -7.632], [-1.977, 3.903, -7.583], [-3.932, 3.931, -6.247], [-3.95, 7.866, -6.282], [-3.957, 11.786, -6.268], [-0.025, 0.011, -6.286], [-0.008, 3.921, -6.253], [-0.004, 7.868, -6.265], [-3.93, 5.896, -4.842], [-3.93, 9.827, -4.842], [-3.93, 13.758, -4.842], [0.0, 1.965, -4.842], [0.0, 5.896, -4.842], [0.0, 9.827, -4.842], [-1.965, 13.758, -3.402], [-5.896, 9.827, -3.402], [1.965, 5.896, -3.402], [1.965, 9.827, -3.402], [-1.965, 5.896, -3.402], [-1.965, 9.827, -3.402], [-1.965, 11.792, -2.06], [-5.896, 7.862, -2.06], [1.965, 3.931, -2.06], [1.965, 7.862, -2.06], [-1.965, 3.931, -2.06], [-1.965, 7.862, -2.06], [-3.93, 3.931, -0.719], [-3.93, 7.862, -0.719], [-3.93, 11.792, -0.719], [0.0, 0.0, -0.719], [0.0, 3.931, -0.719], [0.0, 7.862, -0.719], [-3.93, 5.896, 0.719], [-3.93, 9.827, 0.719], [-3.93, 13.758, 0.719], [0.0, 1.965, 0.719], [0.0, 5.896, 0.719], [0.0, 9.827, 0.719], [-1.965, 13.758, 2.159], [-5.896, 9.827, 2.159], [1.965, 5.896, 2.159], [1.965, 9.827, 2.159], [-1.965, 5.896, 2.159], [-1.965, 9.827, 2.159], [-1.965, 11.792, 3.501], [-5.896, 7.862, 3.501], [1.965, 3.931, 3.501], [1.965, 7.862, 3.501], [-1.965, 3.931, 3.501], [-1.965, 7.862, 3.501], [-3.93, 3.931, 4.842], [-3.93, 7.862, 4.842], [-3.93, 11.792, 4.842], [0.0, 0.0, 4.842], [0.0, 3.931, 4.842], [0.0, 7.862, 4.842], [-4.049, 5.91, 6.243], [-4.001, 9.834, 6.324], [-3.874, 13.758, 6.287], [0.032, 1.974, 6.35], [0.096, 5.882, 6.297], [-0.007, 9.812, 6.271], [-2.022, 5.888, 7.45], [-1.994, 9.822, 7.646], [1.946, 9.802, 7.698], [2.113, 5.871, 7.771], [-5.932, 5.942, 7.827], [-5.895, 9.892, 7.896], [-2.101, 4.053, 8.917], [-1.933, 7.71, 8.95], [-1.914, 11.792, 9.148], [2.093, 7.806, 9.176], [-5.932, 7.885, 9.305], [-5.767, 11.914, 9.374], [-0.143, 5.586, 10.0], [-3.846, 7.122, 10.22], [-3.921, 4.55, 10.692], [-1.501, 9.574, 10.771], [-1.88, 2.429, 10.89], [-3.543, 12.035, 10.86], [-4.089, 15.569, 11.002], [-5.976, 9.964, 11.344], [1.014, 7.738, 11.327], [-5.846, 6.365, 12.426], [-3.665, 8.399, 12.429], [-0.219, 3.954, 12.564], [2.395, 5.396, 12.557], [-0.11, 9.659, 13.188], [-0.662, 6.837, 13.293], [-2.65, 10.987, 13.526], [2.72, 8.78, 13.67], [-2.891, 4.194, 13.821], [-1.207, 13.01, 15.078], [1.502, 6.689, 15.047], [-4.149, 7.993, 15.131], [-6.84, 8.552, 15.289], [0.581, 3.735, 15.266], [-4.532, 11.064, 15.497], [-3.809, 13.746, 15.314], [-1.89, 6.625, 15.715], [-0.299, 9.023, 15.787], [-1.965, 2.746, 16.134], [-2.385, 11.195, 17.385], [2.912, 8.212, 17.264], [-3.272, 4.934, 17.387], [-5.545, 9.639, 17.721], [0.115, 6.327, 17.574], [0.344, 9.746, 18.78], [-6.082, 6.53, 18.183], [-0.538, 3.341, 18.562], [-2.544, 8.086, 18.371], [-5.047, 12.707, 18.338], [-0.904, 12.118, 20.473], [-7.259, 8.83, 20.296], [-1.542, 5.627, 20.63], [-3.889, 10.439, 20.633], [1.566, 7.3, 20.219], [-2.122, 2.45, 21.793], [-4.333, 7.326, 20.934], [1.203, 4.052, 21.152], [-1.171, 8.936, 21.624], [-3.654, 13.658, 21.386]]}, "structure_relaxed_in_r2scan": {"lattice_angstrom": [[3.93, 7.861, 0.0], [-7.861, 7.861, 0.0], [-2.474, 6.595, 39.553]], "species": ["P", "P", "Lu", "P", "Ga", "Lu", "Ga", "Ga", "Lu", "Lu", "P", "Lu", "Lu", "Ga", "Lu", "Lu", "P", "P", "Ga", "Ga", "Lu", "Lu", "Lu", "Lu", "Lu", "As", "Lu", "As", "As", "As", "As", "As", "Ga", "Ga", "Ga", "Ga", "Ga", "Ga", "P", "P", "P", "P", "P", "P", "Ga", "Ga", "Ga", "Ga", "Ga", "Ga", "As", "As", "As", "As", "As", "As", "Ga", "Ga", "Ga", "Ga", "Ga", "Ga", "P", "P", "P", "P", "P", "P", "Ga", "Ga", "Ga", "Ga", "Ga", "Ga", "As", "As", "As", "As", "As", "As", "Ga", "Ga", "Ga", "Ga", "Ga", "Ga", "P", "P", "P", "P", "P", "P", "Ga", "Ga", "Ga", "Ga", "Ga", "Ga", "As", "As", "As", "As", "As", "As", "Ga", "Ga", "Ga", "Ga", "Ga", "Ga", "P", "P", "P", "P", "P", "P", "Lu", "Ga", "Ga", "Lu", "Lu", "Ga", "Ga", "Lu", "Ga", "Lu", "As", "Ga", "Lu", "As", "Lu", "Lu", "Lu", "Lu", "As", "P", "Lu", "As", "Lu", "As", "Lu", "As", "Lu", "As", "Lu", "Lu", "Lu", "Lu", "Lu", "Lu", "Lu", "Lu", "Lu", "Lu", "Lu", "Lu", "Lu", "Lu", "Lu", "Lu", "Lu", "Lu", "Lu", "Lu"], "cartesian_positions_angstrom": [[-2.341, 9.349, -16.857], [-7.296, 8.152, -16.397], [-4.536, 7.835, -16.227], [-2.479, 5.506, -16.115], [0.966, 7.598, -16.072], [0.111, 10.597, -16.074], [-1.038, 2.085, -16.007], [-1.979, 13.007, -15.862], [0.025, 4.776, -15.459], [-4.612, 14.068, -15.067], [-5.422, 11.404, -15.202], [-1.466, 7.837, -14.733], [-2.944, 10.746, -14.284], [1.849, 9.111, -13.811], [-6.746, 9.374, -14.048], [-3.936, 5.404, -13.8], [-4.01, 8.162, -13.614], [-2.746, 13.363, -13.234], [0.734, 6.593, -13.319], [-0.361, 10.3, -13.216], [2.332, 4.33, -12.174], [-1.711, 7.911, -11.553], [-1.625, 3.517, -11.647], [-5.508, 7.507, -11.329], [2.214, 8.03, -11.181], [0.768, 2.002, -11.332], [-1.77, 11.912, -11.049], [-3.734, 9.833, -10.599], [-3.307, 5.676, -11.055], [0.036, 9.789, -10.398], [0.145, 5.788, -10.555], [-3.982, 13.797, -10.384], [-5.778, 9.895, -9.155], [-1.742, 2.048, -8.977], [-1.94, 9.774, -8.859], [-1.816, 5.802, -9.019], [1.958, 5.874, -8.862], [-1.838, 13.798, -8.902], [-5.92, 7.945, -7.663], [1.943, 7.904, -7.618], [-1.971, 11.792, -7.593], [-1.986, 7.784, -7.634], [-5.922, 11.741, -7.636], [-1.988, 3.937, -7.578], [-3.942, 3.931, -6.254], [-3.963, 7.864, -6.291], [-3.958, 11.781, -6.28], [-0.023, 0.008, -6.291], [-0.013, 3.924, -6.268], [-0.008, 7.862, -6.282], [-3.93, 5.896, -4.842], [-3.93, 9.827, -4.842], [-3.93, 13.758, -4.842], [0.0, 1.965, -4.842], [0.0, 5.896, -4.842], [0.0, 9.827, -4.842], [-1.965, 13.758, -3.402], [-5.896, 9.827, -3.402], [1.965, 5.896, -3.402], [1.965, 9.827, -3.402], [-1.965, 5.896, -3.402], [-1.965, 9.827, -3.402], [-1.965, 11.792, -2.06], [-5.896, 7.862, -2.06], [1.965, 3.931, -2.06], [1.965, 7.862, -2.06], [-1.965, 3.931, -2.06], [-1.965, 7.862, -2.06], [-3.93, 3.931, -0.719], [-3.93, 7.862, -0.719], [-3.93, 11.792, -0.719], [0.0, 0.0, -0.719], [0.0, 3.931, -0.719], [0.0, 7.862, -0.719], [-3.93, 5.896, 0.719], [-3.93, 9.827, 0.719], [-3.93, 13.758, 0.719], [0.0, 1.965, 0.719], [0.0, 5.896, 0.719], [0.0, 9.827, 0.719], [-1.965, 13.758, 2.159], [-5.896, 9.827, 2.159], [1.965, 5.896, 2.159], [1.965, 9.827, 2.159], [-1.965, 5.896, 2.159], [-1.965, 9.827, 2.159], [-1.965, 11.792, 3.501], [-5.896, 7.862, 3.501], [1.965, 3.931, 3.501], [1.965, 7.862, 3.501], [-1.965, 3.931, 3.501], [-1.965, 7.862, 3.501], [-3.93, 3.931, 4.842], [-3.93, 7.862, 4.842], [-3.93, 11.792, 4.842], [0.0, 0.0, 4.842], [0.0, 3.931, 4.842], [0.0, 7.862, 4.842], [-4.069, 5.904, 6.224], [-3.955, 9.836, 6.32], [-3.868, 13.75, 6.277], [0.065, 1.954, 6.29], [0.082, 5.902, 6.256], [0.019, 9.802, 6.268], [-2.034, 5.852, 7.415], [-1.953, 9.776, 7.688], [2.016, 9.774, 7.671], [2.097, 5.883, 7.737], [-5.926, 5.892, 7.862], [-5.886, 9.902, 7.862], [-1.986, 3.975, 8.765], [-2.025, 7.64, 8.955], [-1.813, 11.729, 9.183], [2.084, 7.826, 9.123], [-5.965, 7.902, 9.273], [-5.785, 11.92, 9.274], [-0.158, 5.525, 9.914], [-3.966, 7.021, 10.31], [-4.399, 4.585, 11.242], [-1.618, 9.419, 10.822], [-2.079, 2.616, 10.892], [-3.352, 12.119, 10.946], [-4.177, 15.696, 10.951], [-5.919, 10.025, 11.202], [0.946, 7.78, 11.245], [-6.11, 6.565, 12.64], [-3.698, 8.393, 12.458], [-0.225, 3.953, 12.548], [2.42, 5.454, 12.452], [-0.172, 9.707, 13.2], [-0.677, 6.805, 13.292], [-2.616, 11.17, 13.527], [2.714, 8.774, 13.586], [-2.897, 4.227, 13.904], [-1.208, 13.072, 15.268], [1.493, 6.696, 14.961], [-4.192, 8.057, 15.167], [-6.889, 8.453, 15.271], [0.747, 3.495, 15.187], [-4.372, 10.93, 15.582], [-3.901, 13.67, 15.412], [-1.908, 6.755, 15.736], [-0.174, 9.008, 15.796], [-1.898, 2.8, 16.2], [-2.327, 11.267, 17.497], [2.938, 8.188, 17.352], [-3.232, 4.988, 17.463], [-5.572, 9.684, 17.78], [0.199, 6.201, 17.424], [0.297, 9.777, 18.86], [-6.024, 6.561, 18.269], [-0.504, 3.34, 18.67], [-2.53, 8.093, 18.414], [-4.997, 12.733, 18.554], [-0.906, 12.137, 20.528], [-7.181, 8.787, 20.382], [-1.477, 5.709, 20.672], [-3.959, 10.453, 20.796], [1.493, 7.288, 20.225], [-2.068, 2.487, 21.805], [-4.262, 7.328, 21.102], [1.176, 4.048, 21.322], [-1.185, 9.042, 21.789], [-3.627, 13.663, 21.59]]}}], "notes_on_the_results": {"known_limit": "Where our DFT code holds a lanthanide's 4f shell in the core, it uses pslibrary's PAW files with an added f projector. That projector was set by agreement with VASP, so a repeat in VASP isn't wholly independent. ", "notes": ["in cells 1 and 2 the two interfaces together are rich in the semiconductor's anions, as the search could choose among a face's endings and add atoms; a real contact with fewer to draw on could have another barrier", "in cell 1 none of the contact's atoms is clear of the semiconductor's, so the Fermi level is the reacted layer's, which needn't be a metal", "the relaxation of cell 2 stopped before it had settled, so those values aren't a fully relaxed interface's", "the chemical potentials given are in the middle of the range that the two crystals allow; the search could add or remove atoms at those, as if from a reservoir, and the interface energy includes what that gained; had the two crystals been their only source, with pure elements left over, the same cells would give about −3.5 J/m², or less if those elements reacted in turn", "in all of its cells the two crystals have mixed, so the interface isn't abrupt: the barrier there is that of the mixed layer found, and not of the contact's own crystal and face, and the interface energy includes the heat of that reaction, as far as this thin cell and short search let it go"]}, "run_times": ["structure search with the learned potential PET-MAD, 3 runs (109 to 168 atoms): 648 to 847 s each on 16 vCPUs (AMD EPYC, Intel Xeon).", "r²SCAN relaxation in our DFT code, 2 runs (109 to 164 atoms): 962 to 4,658 s each on 16 vCPUs (Intel Xeon).", "r²SCAN single point in our DFT code (109 atoms): 497 s on 16 vCPUs (AMD EPYC).", "r²SCAN single point in our DFT code (164 atoms): 702 s on 60 vCPUs (AMD EPYC)."]}